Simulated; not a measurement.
{"formula": "ZnCr2(SeO3)4", "space_group": "Pc", "property": "relaxed structure and formation energy", "method": {"name": "r²SCAN+U (U = 1 eV on Cr)", "program": "dft", "known_error": "On oxides and halides with a U in our tests, it missed measured formation enthalpies by 0.03 eV per atom and volumes by 1% on average. Its competing phases and elements may have used any of our builds. Put on one zero, their energies agreed within 0.13 meV per atom in nine of ten, but about one magnetic run in fifty ended in another state."}, "notes": ["A learned potential took the relaxation's first steps, and DFT finished it. No distortion of lower symmetry was looked for, except any that an order of spins or orbitals brings, so the crystal may be unstable against one.", "The hull is built from a list of measured and predicted phases of these elements, in the same method. Most of those were relaxed by a learned potential and then loosely by DFT, which in a few left the potential's cell as it was.", "The energies of the metals with a U, and of O₂, F₂ and Cl₂, each have a shift that is fitted to measured formation enthalpies.", "A label such as Cr1 counts that element's sites, in the structure's order.", "The formation energy is relative to hcp Zn, Cr's fitted energy, trigonal Se and O₂'s fitted energy.", "Our list of phases has no other structure of this formula, so none was compared.", "In our tests on oxides, the gap in r²SCAN with a U missed measured ones by 0.5 eV on average, and was about as often too wide as too narrow.", "r²SCAN+U can choose the wrong magnetic order, or give one to a crystal that really has none."], "caution": "Some of these results are doubtful; see the notes after them.", "values": {"formation_energy_eV_per_atom": -1.387, "energy_above_hull_meV_per_atom": 0, "band_gap_eV": 2.65, "gap_is_direct": false, "least_direct_gap_eV": 2.72, "density_g_per_cm3": 4.36, "volume_Å3_per_atom": 13.57, "magnetic_order": "ferromagnetic", "kind_of_order_is_decided_in_this_method": false, "net_moment_μB_per_formula_unit": 6.0, "dimensions_of_bonding": 3, "is_polar": true, "nearest_neighbours_Å": {"Se–O": 1.66, "Cr–O": 1.95, "Zn–O": 1.98}, "neighbours": {"Zn": "5 O at 1.98 to 2.11 Å", "Cr1 and Cr2": "6 O at 1.95 to 2.07 Å [CrO₆ octahedron, angles 77 to 98°]", "Se1, Se2, Se3 and Se4": "3 O at 1.66 to 1.75 Å [SeO₃ trigonal pyramid]", "O1, O2, O5, O6, O7, O8 and O9": "1 Se at 1.66 to 1.73 Å and 1 Cr at 1.95 to 2.00 Å (Se–O–Cr 117 to 145°)", "O3, O4, O10, O11 and O12": "1 Se at 1.73 to 1.75 Å, 1 Cr at 1.99 to 2.07 Å and 1 Zn at 1.98 to 2.11 Å"}, "shortest_distances_of_other_pairs_Å": {"Zn–Cr": 3.05}, "lowest_mixture_of_other_formulas": [{"formula": "Cr2(SeO3)3", "space_group": "P6_3/m", "share_of_atoms": 0.737, "formation_energy_eV_per_atom": -1.418, "structure_is_by_analogy": true}, {"formula": "ZnSeO3", "space_group": "Pbca", "share_of_atoms": 0.263, "formation_energy_eV_per_atom": -1.282, "structure_is_from": "the Materials Project"}], "energy_above_that_mixture_meV_per_atom": -5}, "structure": {"cell": {"a": 8.104, "b": 7.965, "c": 7.993, "beta": 91.87}, "sites": [["Zn", "2a", -0.005, 0.1027, 0.007], ["Cr", "2a", 0.1569, 0.2539, 0.4155], ["Cr", "2a", 0.6534, 0.2411, 0.9106], ["Se", "2a", 0.3415, 0.0744, 0.1124], ["Se", "2a", 0.4764, 0.4391, 0.5823], ["Se", "2a", 0.7396, 0.1814, 0.3337], ["Se", "2a", 0.9771, 0.4097, 0.7187], ["O", "2a", 0.0604, 0.4772, 0.3791], ["O", "2a", 0.1436, 0.2996, 0.6562], ["O", "2a", 0.171, 0.1926, 0.1733], ["O", "2a", 0.2208, 0.0157, 0.4549], ["O", "2a", 0.3855, 0.3295, 0.4176], ["O", "2a", 0.4339, 0.2252, 0.0039], ["O", "2a", 0.5787, 0.2761, 0.6779], ["O", "2a", 0.6355, 0.0051, 0.3633], ["O", "2a", 0.6408, 0.4763, 0.9781], ["O", "2a", 0.788, 0.1701, 0.1234], ["O", "2a", 0.8887, 0.251, 0.8357], ["O", "2a", 0.9326, 0.1315, 0.4202]], "relaxed_in": "r²SCAN+U (U = 1 eV on Cr)", "before_relaxation": {"source": "a guess, made by putting other elements into another crystal's structure, and relaxing or resizing it with learned potentials", "space_group": "Pc", "cell": {"a": 8.176, "b": 8.037, "c": 8.051, "beta": 92.27}, "sites": [["Zn", "2a", 0, 0.1099, 0], ["Cr", "2a", 0.1563, 0.2503, 0.4139], ["Cr", "2a", 0.6535, 0.2413, 0.9114], ["Se", "2a", 0.3437, 0.0708, 0.115], ["Se", "2a", 0.4734, 0.4404, 0.5855], ["Se", "2a", 0.7425, 0.1764, 0.326], ["Se", "2a", 0.9732, 0.4131, 0.7147], ["O", "2a", 0.0604, 0.47, 0.3694], ["O", "2a", 0.1342, 0.2964, 0.6529], ["O", "2a", 0.1764, 0.1924, 0.1726], ["O", "2a", 0.2208, 0.0156, 0.4569], ["O", "2a", 0.3844, 0.3237, 0.4252], ["O", "2a", 0.4391, 0.2182, 0.0078], ["O", "2a", 0.5796, 0.2828, 0.6832], ["O", "2a", 0.6365, 0.0005, 0.3474], ["O", "2a", 0.6357, 0.4735, 0.9829], ["O", "2a", 0.7911, 0.1705, 0.1166], ["O", "2a", 0.8876, 0.2625, 0.8413], ["O", "2a", 0.9342, 0.1226, 0.4111]]}}, "notes_on_the_results": {"notes": ["Another state ties with parallel spins, which are shown by convention.", "The lowest orders that were compared lie within 1 meV per magnetic atom of each other, so in this method the crystal would order only below about 10 K, if at all, unless other pairs of spins couple more strongly.", "Through its 5 O, Zn shares edges with 2 Cr and 1 Se, and corners with 1 Cr and 3 Se. Through its 6 O, Cr1 shares an edge with 1 Zn, and corners with 1 Zn and 6 Se. Through its 6 O, Cr2 shares an edge with 1 Zn, and corners with 6 Se. Through its 3 O, each Se shares an edge with 0 to 1 Zn, and corners with 0 to 2 Zn and 3 Cr.", "The relaxed crystal is itself among the listed phases, one built by analogy with a form of ZnFe₂Se₄O₁₂.", "The magnetic order is undecided, since the lowest states are too close to rank with confidence.", "The gap depends on the order: in r²SCAN+U and on the same k-points, another state, with opposed spins and no net moment, has a gap that is 0.23 eV wider.", "Occupations of the d shells' natural orbitals, out of 1 for each spin, with U = 1 eV on Cr: Cr1, majority 0.98, 0.97 × 2, 0.30, 0.29 and minority 0.23, 0.22, 0.09 × 2, 0.07; Cr2, majority 0.97 × 3, 0.30, 0.28 and minority 0.23, 0.22, 0.09 × 2, 0.08.", "The band gap is indirect, from the zone-boundary point k = (0, 0.5, 0) to Γ. Both edges of the gap belong to the majority spin. The least direct gap within one spin lies at Γ. Here k is in the reciprocal axes of the conventional cell."]}, "run_times": {"relaxation_and_ground_state": ["The learned potential PET-OMat, first guess at the structure, which DFT may not use (38 atoms): 11 s on 4 vCPUs (Intel Xeon).", "r²SCAN+U single point, 27 runs: from 14 s (38 atoms, 16 k-points, spin-polarised, light settings) to 2.3 min (38 atoms, 96 k-points, spin-polarised) on 16 vCPUs, summing to 18 min.", "r²SCAN+U relaxation (38 atoms, 3×3×3 k-mesh, spin-polarised, 7 steps): 1.9 min on 16 vCPUs (Intel Xeon).", "r²SCAN+U single point with band energies, 2 runs (38 atoms, 96 k-points, spin-polarised): 2.3 min (bands at 21 k-points) and 4.1 min (bands at 65 k-points) on 16 vCPUs (Intel Xeon).", "Together these used 7.0 vCPU-hours."]}}